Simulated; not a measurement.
{"formula": "ScIr2Si", "space_group": "Cmcm", "property": "electric field gradients and quadrupole couplings", "method": {"name": "r²SCAN", "program": "dft", "known_error": "These runs use's own PAW data, which differ from the ground state's."}, "notes": ["The gradients are for atoms at rest. Vzz is the tensor's principal value of largest size. A coupling is the size of eQVzz/h, for the isotope's tabulated quadrupole moment Q (Stone, IAEA, INDC(NDS)-0833, 2021).", "Spin–orbit coupling is left out, which can move the gradients at and beside Ir. In our tests it moved some heavy elements' by next to nothing, and Bi's in Bi₂Se₃ by over half."], "caution": "Some of these results are doubtful; see the notes after them.", "values": {"sites": {"Sc": {"Vzz_1e21_V_per_m2": -1.44, "asymmetry": 0.02, "isotope": "45Sc", "quadrupole_coupling_size_MHz": 7.63, "highest_NQR_line_MHz": 1.64}, "Ir": {"Vzz_1e21_V_per_m2": 13.9, "asymmetry": 0.7, "Vzz_axis": "along a", "isotope": "191Ir", "quadrupole_coupling_size_MHz": 274, "highest_NQR_line_MHz": 148}, "Si": {"Vzz_1e21_V_per_m2": 0.96, "asymmetry": 0.67}}}, "structure": {"cell": {"a": 3.688, "b": 9.632, "c": 6.879}, "sites": [["Sc", "4c", 0, 0.0578, 0.25], ["Ir", "8f", 0, 0.3618, 0.0456], ["Si", "4c", 0, 0.7765, 0.25]], "relaxed_in": "r²SCAN", "starting_structure": "a calculated one from the Alexandria database"}, "ground_state": {"method": "r²SCAN", "program": "dft", "energy_above_hull_meV_per_atom": 123, "magnetic_order": "none"}, "notes_on_the_results": {"notes": ["By Löwdin's projections in the DFT code, Ir's d orbitals hold 8.08 electrons, and dxy + dx²−y² − (dxz + dyz)/2 − dz² is −0.12, with z along the axis of Vzz. These counts move charge from anions to cations, so they compare only between sites with like neighbours, and to about 0.03 electron. A positive imbalance makes Vzz more positive, but uneven p orbitals, which aren't counted, often outweigh it.", "The gradient at Ir is less sure than the known error says.", "At Sc and Si, a coarser mesh of k-points may change the gradient by up to a quarter, or by 0.04 × 10²¹ V/m² where it is small.", "The remaining notes are on the crystal's structure and ground state.", "Started from a learned potential's guess instead, DFT relaxes the crystal into another form, with space group Cmcm and 14.99 Å³ per atom, which is 22 meV per atom lower, and which the energy above the hull doesn't count."]}, "run_times": {"this_property": ["r²SCAN single point with electric field gradients (8 atoms, 3,402 k-points): 81 s on 4 vCPUs (Intel Xeon).", "r²SCAN single point with electric field gradients on a coarser k-mesh as a check (8 atoms, 1,728 k-points): 2.0 min on 4 vCPUs (Intel Xeon).", "r²SCAN single point (8 atoms, 750 k-points): 37 s on 4 vCPUs (Intel Xeon).", "Together these used 16 vCPU-minutes."]}}